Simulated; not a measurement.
{"formula": "VCrSi4", "space_group": "P2", "property": "Bader charges", "method": {"name": "r²SCAN, with Bader's analysis of the density", "program": "our DFT code", "known_error": "In our tests on over 100 crystals, our DFT code's and VASP's mean charges of an element differed by 0.01 e in the median, and by about 0.3 e at most, in perchlorates, where our DFT code's match a calculation with all the electrons."}, "notes": ["Sites are numbered by element in the order of the structure's list, and are given only where an element's atoms differ by 0.05 e or more.", "A Bader charge is not an oxidation state: in a salt it's usually smaller, and in an alloy it also counts how the atoms share the space.", "Our own script averages the atoms' charges, and gives any maximum of the density on a bond between two like atoms of a non-metal or metalloid to those atoms.", "Electrons between the atoms, as in an electride, count as an atom's unless the density has a maximum there.", "The remaining notes are on the crystal's structure and ground state.", "r²SCAN puts the magnetic metals Cr, Fe and Co too low in energy beside many of their compounds, so one that has been made can seem unstable, most of all where that element is among its competing phases.", "r²SCAN can give a metal moments that are too large, or that the real one lacks, and can choose the wrong order."], "structure": {"cell": {"a": 4.452, "b": 12.629, "c": 4.461, "beta": 119.8}, "sites": [["V", "1a", 0, 0, 0], ["V", "1a", 0, 0.4972, 0], ["V", "1c", 0.5, 0.667, 0], ["Cr", "1b", 0, 0.3301, 0.5], ["Cr", "1b", 0, 0.8337, 0.5], ["Cr", "1c", 0.5, 0.1673, 0], ["Si", "2e", 0.1715, 0.1663, 0.3367], ["Si", "2e", 0.1718, 0.6662, 0.3365], ["Si", "2e", 0.3348, 0.498, 0.6628], ["Si", "2e", 0.336, 0.8332, 0.1729], ["Si", "2e", 0.336, 1, 0.6655], ["Si", "2e", 0.3372, 0.3316, 0.1712]], "relaxed_in": "r²SCAN", "starting_structure": "a calculated one from the Materials Project"}, "values": {"mean_charges_e": {"V": 0.86, "Cr": 0.48, "Si": -0.34}, "charges_of_unlike_sites_e": {"Si1": -0.3, "Si2": -0.38, "Si3": -0.37, "Si4": -0.34, "Si5": -0.33, "Si6": -0.3}, "mean_basin_volumes_Å3": {"V": 9.4, "Cr": 10.1, "Si": 13.2}}, "ground_state": {"method": "r²SCAN", "program": "our DFT code", "energy_above_hull_meV_per_atom": 23, "magnetic_order": "ferromagnetic"}, "run_times": {"this_property": ["Our DFT code, r²SCAN single point with Bader charges (18 atoms, 462 k-points, spin-polarised): 4.9 min on 16 vCPUs (AMD EPYC)."]}}